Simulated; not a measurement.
{"formula": "Sc3Rh5Pd2P2", "space_group": "I4/mmm", "property": "orbital make-up of the electronic states", "method": {"name": "r²SCAN, with Löwdin's projections of the states", "program": "our DFT code", "known_error": "In our tests on 61 crystals, our DFT code and VASP agreed within 0.05 eV on a centre and 1 point on a share nine times in ten, but another choice of orbitals often changes a share by 10 to 60% of itself, and typically moves a centre by 0.1 eV, or by 0.3 for an early metal's d and 0.7 for a metal's p."}, "notes": ["Our DFT code projects the states on free atoms' orbitals, made orthogonal by Löwdin's method, and our own script averages over energy, so counts and shares are approximate.", "A shell's centre is the mean energy of the middle 80% of its filled states, over all its element's atoms, and its marks are the means around their 10% and 90% points. Its count includes its share of the bonds, so a formally empty shell has one too.", "Energies are from the Fermi level, and states are counted down to −12 eV, or −17 for Sc 3d and P 3p. A shell may have gaps between its marks, so its centre is a mean and needn't be a level. Weight in a distant band can pull a mark far out, and the centre too.", "Densities of states are of both spins, and are converged to about 5%, except beside narrow peaks and in dips. Those at the Fermi level are averaged over about 0.1 eV, so beside a steep edge they take in its tail.", "The rest of the states lies in shells that aren't named, such as most elements' outer s, or in no orbital, as between the atoms. Most metals' empty p shells aren't projected on, so their neighbours' counts and shares take in part of that weight.", "The d shell of Sc is wide enough to take in part of the neighbours' states, so its weight in the filled states and at the Fermi level can be too high."], "structure": {"cell": {"a": 3.855, "c": 25.209}, "sites": [["Sc", "2a", 0, 0, 0], ["Sc", "4e", 0, 0, 0.1662], ["Rh", "2b", 0, 0, 0.5], ["Rh", "8g", 0, 0.5, 0.082], ["Pd", "4e", 0, 0, 0.2759], ["P", "4e", 0, 0, 0.3681]], "relaxed_in": "r²SCAN", "starting_structure": "a calculated one from the Alexandria database"}, "values": {"filled_shells": {"Sc 3d": {"electrons_per_atom": 1.8, "centre_eV": -2.41, "lower_mark_eV": -5.4, "upper_mark_eV": -0.4}, "Rh 4d": {"electrons_per_atom": 8.2, "centre_eV": -2.8, "lower_mark_eV": -5.2, "upper_mark_eV": -0.9}, "Pd 4d": {"electrons_per_atom": 9.3, "centre_eV": -2.75, "lower_mark_eV": -4.1, "upper_mark_eV": -1.5}, "P 3p": {"electrons_per_atom": 3.6, "centre_eV": -5.11, "lower_mark_eV": -6.5, "upper_mark_eV": -1.1}}, "states_at_the_fermi_level_per_eV_per_atom": 0.52, "mean_states_per_eV_per_atom_in_ranges_from_the_fermi_level": {"−1.5 to 0 eV": 0.83, "−0.3 to 0 eV": 0.57, "0 to 0.3 eV": 0.44, "0 to 1.5 eV": 0.42}, "shares_at_the_fermi_level_percent": {"Rh 4d": 41, "Sc 3d": 23, "P 3p": 9, "Pd 4d": 5, "the rest": 23}, "states_at_the_fermi_level_per_eV_per_atom_of_its_element": {"Sc 3d": 0.48, "Rh 4d": 0.51, "Pd 4d": 0.15, "P 3p": 0.27}}, "ground_state": {"method": "r²SCAN", "program": "our DFT code", "energy_above_hull_meV_per_atom": 41, "magnetic_order": "none"}, "notes_on_the_results": {"notes": ["Within 1.5 eV of the Fermi level the density of states, per eV and atom and averaged over about 0.1 eV, is highest (1.39) at the lower end of that range. Within 1.5 eV of the Fermi level it is lowest (0.30) at +1.45 eV."]}, "run_times": {"this_property": ["Our DFT code, r²SCAN single point with density of states (12 atoms, 9×9×9 k-mesh, 17×17×17 k-mesh for the density of states): 83 s on 16 vCPUs (Intel Xeon)."]}}